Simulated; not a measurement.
{"formula": "TaWZn4", "space_group": "F-43m", "property": "optical response and colour of a metal", "method": {"name": "r²SCAN", "program": "dft", "known_error": "In our tests on 21 metals, its reflectance near 633 nm missed the measured one by 4 percentage points in the median, but by 19 to 28 in copper, TiN and AuAl₂, and in an earlier test by 38 in VN."}, "notes": ["The spectrum is that of independent particles, without local fields or spin–orbit coupling. The free electrons' damping isn't calculated, but taken as 0.1 eV. The transitions between bands are smeared by 0.1 eV, and their lifetimes, which would smooth peaks and dips, are left out.", "A reflectance is a flat surface's at normal incidence, and the colour is that of its mirror reflection in daylight. They and ε are means over polarisations. The film is free-standing and has that mean ε, and the sunlight is AM1.5G. The sphere is far smaller than the wavelength, and a value for a range is a mean over photon energy. The dip is the lowest clear local minimum from 390 to 750 nm, and its place is only rough.", "The lowest plasmon is taken as the first energy at which ε₁ rises through zero with an ε₂ under 2, or under 5 if that zero is sharp. The strongest peak of energy loss can lie far higher. Over 8 eV ε₁ often grazes zero, so the plasmon can be many eV wide, and another zero could have counted. Its energy hasn't been tested against measurement."], "structure": {"cell": {"a": 6.955}, "sites": [["Ta", "4a", 0, 0, 0], ["W", "4c", 0.25, 0.25, 0.25], ["Zn", "16e", 0.6246, 0.6246, 0.6246]], "relaxed_in": "r²SCAN", "starting_structure": "a calculated one from the Alexandria database"}, "values": {"unscreened_plasma_energy_of_free_electrons_eV": 3.62, "lowest_plasmon_eV": 17.37, "interband_onset_eV": null, "reflectance_percent": {"450 nm": 48, "550 nm": 48, "633 nm": 50, "650 nm": 51}, "permittivity_at_633_nm": {"ε1": 5.2, "ε2": 20}, "dip_in_reflectance": {"wavelength_nm": 580, "reflectance_percent": 47}, "interband_ε2": {"0.5 eV": 49, "0.75 eV": 26, "1 eV": 21, "1.25 eV": 32, "1.5 eV": 26, "2 eV": 19, "3 eV": 19, "5 eV": 8.2}, "colour_CIELAB": {"L*": 75, "a*": 0, "b*": 0, "C*": 0}, "sunlight_absorbed_by_an_opaque_piece_percent": 47, "daylight_through_a_10_nm_film_percent": 23, "absorption_of_a_small_sphere_in_water_um2_per_um3": {"400 to 700 nm": 11, "700 to 1350 nm": 4.9}, "mean_interband_ε2_from_800_to_2500_nm": 29}, "ground_state": {"method": "r²SCAN", "program": "dft", "energy_above_hull_meV_per_atom": 14, "magnetic_order": "none"}, "notes_on_the_results": {"notes": ["The mean ε₁ first rises through zero at 0.83 eV, but with an ε₂ of 25 that is too damped to count as a plasmon. The lowest zero that is sharp, or has little loss, is the plasmon at 17.37 eV.", "Up to 8 eV, the mean ε₂ of the transitions between bands has local peaks of 55 at 0.4 eV, 35 at 1.3 eV and 15 at 7.1 eV. It is already over 1 at 0.3 eV, the lowest energy that is looked at, so no onset is given. A clear window, in which it stays under 1 just above the plasmon, is looked for only where the plasmon lies under 5 eV.", "The absorption of a small sphere of it in water has no strong, clear peak between 0.5 and 5 eV, but rises to 55 μm² per μm³ by 5 eV. The sphere's plasmon needs ε₁ near −3.5 and a small ε₂."]}, "run_times": {"this_property": ["r²SCAN single point with independent-particle optics (6 atoms, 9×9×9 k-mesh, 75 bands, k·p interpolation between the k-points): 27 s on 4 vCPUs (AMD EPYC)."]}}